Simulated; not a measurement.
{"title": "an adsorbed AlF taking F from the terrace, and leaving as AlF₂, on RuAl(110) with 4 F on the cell's terrace", "sort": "a metal adatom's uptake of a ligand, and its desorption", "process": "chemical etching, by neutral molecules or atoms in a vacuum, with no ions, light or solvent", "equation": "*AlF + *F → AlF₂(g)", "notation": "A star marks an atom or group that is bound to the metal, and (g) one molecule in the gas. The adatom is written with every ligand that touches it, whether or not that also touches the terrace.", "surface": "RuAl(110), with one Al adatom as *AlF, and 4 further F on the terrace in each cell (4.0 per nm²). A learned potential relaxed 240 arrangements, and DFT 3 of the lowest that have just those ligands on the adatom, a further F near it and a whole terrace. The lowest that kept those ligands and the terrace in DFT began the search for paths. But the energies count from a form that r²SCAN+rVV10 puts about 0.12 eV lower. It came from a later check, which compared the minima that DFT had already met with any new ones that a learned potential proposed and DFT relaxed, with the further F at any distance. Another may be lower still.", "series": [{"series": "A metal's adatom takes a ligand from the terrace and desorbs (the element that it takes: F; the atoms of that element that it already has: 1; its other ligands, which are O atoms: 0; the atoms of that element on the cell's terrace: 4)", "what_changes": "the metal and its face", "here": "Al on RuAl(110)"}, {"series": "A metal's adatom takes a ligand from the terrace and desorbs (the metal and its face: Al on RuAl(110); the atoms of that element that it already has: 1; its other ligands, which are O atoms: 0; the atoms of that element on the cell's terrace: 4)", "what_changes": "the element that it takes", "here": "F"}, {"series": "A metal's adatom takes a ligand from the terrace and desorbs (the metal and its face: Al on RuAl(110); the element that it takes: F; its other ligands, which are O atoms: 0; the atoms of that element on the cell's terrace: 4)", "what_changes": "the atoms of that element that it already has", "here": 1}, {"series": "A metal's adatom takes a ligand from the terrace and desorbs (the metal and its face: Al on RuAl(110); the element that it takes: F; the atoms of that element that it already has: 1; its other ligands, which are O atoms: 0)", "what_changes": "the atoms of that element on the cell's terrace", "here": 4}], "method": {"slab": "The slab was cut from the bulk crystal, with 4 atomic layers. The lowest 2 are held at the bulk's places. For this record DFT relaxed all but the 32 held atoms of the slab's 70 (Al₃₃Ru₃₂F₅), in a periodic cell of 11.91 by 10.31 Å at 125° (1.00 nm²) that is 22.5 Å high.", "dft": "Plane-wave PAW DFT, with a cutoff of 570 eV (around which the plane waves fade out), a 3×3 mesh of k-points centred on Γ, Gaussian smearing of 0.2 eV and a dipole correction. Each gas is one molecule in a box, at the same cutoff. Structures were converged on r²SCAN+rVV10's own forces, to 0.03 eV/Å unless a doubt says otherwise, by our optimiser, in which a learned potential only chooses the next point. Each energy is then a single point with a search for lower electronic states, magnetic ones included. The values in rev-vdW-DF2 and RPBE are such single points on r²SCAN+rVV10's structures, and not those methods' own minima or saddles. RPBE has no dispersion term, so can put a state that dispersion binds, as it does a large adsorbed molecule, far too high.", "search": "Paths were searched with the potential PET-MAD (PET-MAD-S 1.6, learned from r²SCAN without spin), with D3(BJ) added. From 2 choices of reacting atoms it relaxed 378 poses with the bonds half made, tried to climb from 6 of them to saddles, and drove the bonds from 40 other starts, and found 42 paths, repeats included. The choices were of these sorts: with F pulled along the terrace; with F pulled off the terrace. 5 of the lowest paths were then tried in DFT. Each saddle has a negative curvature in DFT, and was followed down on both sides. A lower path, or another reaction altogether, may exist. Beside those counts, a second search from 44 new starts, with another learned potential, offered DFT two further paths. DFT's choice at that stage came from it. The path from those searches leaves out a move of over 1 Å on the terrace. So a learned potential tried 119 hops, turns and uptakes, in search of a whole route, with any minima that the terrace's symmetry or an exchange of like atoms relates taken as one. DFT sized 1 route, by a few steps of relaxation at new minima, and across the proposed modes of new saddles. The record gives the best that DFT then followed, with each saddle converged and followed down on both sides. ", "zero_point_terms": "They are harmonic, from the vibrations of 9 atoms at and around the reacting bonds, with all the others held.", "warnings": "The optimiser's points go through the program's interface for dynamics, which can warn of a trajectory's energy whenever the search jumps to an unrelated structure. A real change of electronic state at a given structure shows against its single point, and is then listed as a doubt."}, "known_errors": ["This sort of step hasn't been checked against measurements. In a related check of 14 measured bonds of H, O, Cl and I atoms to metals, r²SCAN+rVV10 overbound by a mean 12% (28% in the four with a halogen), where RPBE erred by 5%.", "In 25 such steps whose site and path were searched again, from other seeds and harder, the barrier moved by a mean 0.09 eV (16%). It fell by 0.1 to 0.2 eV in four, and rose by 0.1 to 0.5 eV in six. ", "Energies are electronic ones, extrapolated to no smearing, with no zero-point, thermal or entropy terms and no spin–orbit coupling. They hold for this slab and coverage, and the slab's size wasn't varied for this case.", "The adatom stands for one that a step edge, an ion or earlier etching has supplied, and the cost of making it isn't included. Real metals often etch through a thicker reacted layer, or as dimers and trimers, which weren't calculated."], "doubts": ["The leaving molecule has an open shell, for which semilocal DFT without spin–orbit coupling is less sure. That bears only on the energies to the gas.", "Some of these results are doubtful; see the notes after them."], "reacting_bonds": {"mechanism_searched": "The adatom binds one more F, which may also stay bound to the terrace. The path ends at the adsorbed AlF₂, if that has a minimum, and the desorption is then given only as an energy.", "bonds_to_form": ["Al65–F67"], "bonds_free_to_break_or_stay": ["Ru50–F67", "Al58–F67"]}, "outcome": "One saddle was found on the path. The step's largest rise is from the path's end to the products apart. At the path's end the new ligand is on 1 terrace atom.", "values": [{"quantity": "barrier", "definition": "The energy of the saddle less that of the surface before the step.", "eV": {"r²SCAN+rVV10": 0.1, "rev-vdW-DF2": 0.1, "RPBE": 0.04}, "agreement": "The slab's 2 methods with dispersion span 0.00 eV.", "zero_point_term_to_add_eV": {"r²SCAN+rVV10": -0.01}}, {"quantity": "reverse barrier", "definition": "The energy of the saddle less that of the path's end.", "eV": {"r²SCAN+rVV10": 0.49, "rev-vdW-DF2": 0.49, "RPBE": 0.54}, "agreement": "The slab's 2 methods with dispersion span 0.00 eV, or 0% of r²SCAN+rVV10's value.", "zero_point_term_to_add_eV": {"r²SCAN+rVV10": -0.02}}, {"quantity": "largest rise", "definition": "Each method's own largest rise from one state to a later one, between the reactants and the products, among the states that it calculated. In r²SCAN+rVV10 it's from the path's end to the products apart.", "eV": {"r²SCAN+rVV10": 3.55, "rev-vdW-DF2": 3.26, "RPBE": 2.74}, "agreement": "The slab's 2 methods with dispersion span 0.29 eV, or 8% of r²SCAN+rVV10's value.", "zero_point_term_to_add_eV": {"r²SCAN+rVV10": -0.05}}, {"quantity": "reaction energy", "definition": "The energy of the products apart less that of the surface before the step. It's negative where the step releases energy. The surface after is the lowest of 6 relaxed forms.", "eV": {"r²SCAN+rVV10": 3.16, "rev-vdW-DF2": 2.86, "RPBE": 2.24}, "agreement": "The slab's 2 methods with dispersion agree on the sign, and span 0.30 eV, or 9% of r²SCAN+rVV10's value. RPBE, without dispersion, has the same sign as r²SCAN+rVV10.", "zero_point_term_to_add_eV": {"r²SCAN+rVV10": -0.05}}, {"quantity": "reaction energy before anything leaves", "definition": "The energy of the path's end less that of the surface before the step. The path's end may not be the adsorbed product's lowest form.", "eV": {"r²SCAN+rVV10": -0.39, "rev-vdW-DF2": -0.4, "RPBE": -0.5}, "agreement": "The slab's 2 methods with dispersion agree on the sign, and span 0.01 eV, or 3% of r²SCAN+rVV10's value. RPBE, without dispersion, has the same sign as r²SCAN+rVV10.", "zero_point_term_to_add_eV": {"r²SCAN+rVV10": 0.01}}, {"quantity": "desorption energy of what leaves", "definition": "The energy of the products apart less that of the path's end. It includes the surface's relaxation afterwards, and no barrier to it was searched for. The path's end may not be the adsorbed product's lowest form.", "eV": {"r²SCAN+rVV10": 3.55, "rev-vdW-DF2": 3.26, "RPBE": 2.74}, "agreement": "The slab's 2 methods with dispersion agree on the sign, and span 0.29 eV, or 8% of r²SCAN+rVV10's value. RPBE, without dispersion, has the same sign as r²SCAN+rVV10.", "zero_point_term_to_add_eV": {"r²SCAN+rVV10": -0.05}}], "rate_constants": {"about": "log₁₀ of rates in s⁻¹ over one saddle at one site, by harmonic transition-state theory. Each takes its method's energies, and r²SCAN+rVV10's quantum vibrations of the atoms that the zero-point terms cover, with those under 50 cm⁻¹ raised to that. The spread is that of the methods with dispersion. It isn't the whole error, since tunnelling, other paths, anharmonic motion and the other atoms' entropy are left out. None is given where a barrier is too low for the theory, or from a molecule that the method binds by under 3kT. They haven't been checked against measurements, and aren't rates of growth or etching.", "tables": [{"of": "From the surface before the step over the saddle. The products lie above this saddle, so the whole step can be far slower.", "rates": [{"celsius": 25, "log10_per_second": {"r²SCAN+rVV10": 11.2, "rev-vdW-DF2": 11.3, "RPBE": null}, "spread_in_decades": 0.1}, {"celsius": 250, "log10_per_second": {"r²SCAN+rVV10": 12.0, "rev-vdW-DF2": 12.0, "RPBE": null}, "spread_in_decades": 0.0}, {"celsius": 600, "log10_per_second": {"r²SCAN+rVV10": 12.4, "rev-vdW-DF2": null, "RPBE": null}}]}, {"of": "Backwards from the path's end over the saddle.", "rates": [{"celsius": 25, "log10_per_second": {"r²SCAN+rVV10": 4.7, "rev-vdW-DF2": 4.7, "RPBE": 3.9}, "spread_in_decades": 0.0}, {"celsius": 250, "log10_per_second": {"r²SCAN+rVV10": 8.3, "rev-vdW-DF2": 8.2, "RPBE": 7.8}, "spread_in_decades": 0.1}, {"celsius": 600, "log10_per_second": {"r²SCAN+rVV10": 10.2, "rev-vdW-DF2": 10.1, "RPBE": 9.9}, "spread_in_decades": 0.1}]}]}, "notes": ["In the surface after the step the other adsorbed F atoms are in the lowest arrangement that was relaxed for this record, so the energies to the gas include their rearranging.", "A separate search found no form of the adsorbed product that lies more than 0.05 eV below the path's end in r²SCAN+rVV10.", "In rev-vdW-DF2 the atoms' moments differ much from r²SCAN+rVV10's in the surface before the step, the surface after the step, the saddle and the path's end.", "RPBE's values are less sure, since the program warned of the surface before the step, the saddle and the path's end (unconfirmed state).", "In RPBE the atoms' moments differ much from r²SCAN+rVV10's in the surface before the step, the surface after the step, the saddle and the path's end."], "states": {"about": "All of these are r²SCAN+rVV10's, unless a key names another method. An atom's number is its place in the cell, and a bonded neighbour is any atom within about 1.3 times the sum of the covalent radii, which at a saddle can be a mere contact. Energies count from the surface before the step, with any arriving gas far away. An imaginary wavenumber is from DFT's curvature along a direction that the optimiser's model gave, so its size is a lower limit. Atoms' moments are Hirshfeld's. Where a molecule has no bound empty level, its LUMO is a state of its box. A d band's centre is taken from 10 eV below the Fermi level to 5 eV above. The dipole is the whole cell's, and is positive where its positive end is on top.", "in_order": [{"state": "the surface before the step", "is": "a minimum", "energy_eV": 0.0, "lengths_Å": {"Al65–F67": 3.34, "Ru50–F67": 2.3, "Al58–F67": 1.76}, "bonded_neighbours_Å": {"Ru50": "F67 2.30, Al63 2.49, Al42 2.55, Al48 2.55, Al61 2.56, Al58 2.63, Al64 2.64, Ru34 2.86, Ru35 2.97, Ru56 3.03, Ru52 3.06", "Al58": "F67 1.76, Ru51 2.51, Ru53 2.55, Ru50 2.63, Ru52 2.67, Ru35 2.80, Ru37 2.95, Al64 2.84", "Al65": "F66 1.64, Ru51 2.36, Ru49 2.59, Al64 2.75, Al57 2.95", "F67": "Al58 1.76, Ru50 2.30"}, "bader_charges_e": {"Ru50": -1.64, "Al58": 1.96, "Al65": 1.93, "F67": -0.86}, "moments_muB": {"cell": -1.93, "Ru50": -0.15, "Al58": 0.01, "Al65": 0.01, "F67": 0.0}, "work_function_eV": 5.62, "d_band_centres_from_the_fermi_level_eV": {"Ru50": -1.18}, "cell's_moment_by_method_muB": {"r²SCAN+rVV10": 1.9, "rev-vdW-DF2": 0.0, "RPBE": 0.6}, "dipole_e_Å": -0.43}, {"state": "the path's start", "is": "a minimum", "energy_eV": 0.0, "lengths_Å": {"Al65–F67": 3.34, "Ru50–F67": 2.3, "Al58–F67": 1.76}}, {"state": "the saddle", "is": "a saddle", "energy_eV": 0.1, "lengths_Å": {"Al65–F67": 2.55, "Ru50–F67": 2.66, "Al58–F67": 1.77}, "angles_deg": {"Ru50–F67–Al65": 116, "Al58–F67–Al65": 90}, "imaginary_wavenumber_per_cm": 150, "bonded_neighbours_Å": {"Ru50": "Al63 2.50, Al48 2.55, Al42 2.55, Al61 2.56, Al58 2.62, Al64 2.63, Ru34 2.84, Ru35 2.98, Ru56 3.03, Ru52 3.05", "Al58": "F67 1.77, Ru51 2.53, Ru53 2.57, Ru50 2.62, Ru52 2.63, Ru35 2.78, Ru37 2.96, Al64 2.83, Al65 3.10", "Al65": "F66 1.64, Ru51 2.33, Ru49 2.82, Al64 2.74, Al58 3.10", "F67": "Al58 1.77"}, "bader_charges_e": {"Ru50": -1.74, "Al58": 1.98, "Al65": 1.92, "F67": -0.9}, "moments_muB": {"cell": -2.02, "Ru50": -0.26, "Al58": 0.01, "Al65": 0.01, "F67": 0.0}, "work_function_eV": 5.57, "dipole_e_Å": -0.41}, {"state": "the path's end", "is": "a minimum", "energy_eV": -0.39, "lengths_Å": {"Al65–F67": 1.79, "Ru50–F67": 3.48, "Al58–F67": 1.94}, "bonded_neighbours_Å": {"Ru50": "Al63 2.52, Al48 2.54, Al42 2.57, Al58 2.57, Al61 2.58, Al64 2.63, Ru34 2.85, Ru35 2.98, Ru56 2.99, Ru52 3.10", "Al58": "F67 1.94, Ru52 2.57, Ru50 2.57, Ru51 2.59, Ru53 2.60, Ru35 2.76, Ru37 2.88, Al65 2.76, Al64 2.80", "Al65": "F66 1.64, F67 1.79, Ru51 2.35, Al58 2.76", "F67": "Al65 1.79, Al58 1.94"}, "bader_charges_e": {"Ru50": -1.95, "Al58": 1.95, "Al65": 2.23, "F67": -0.96}, "moments_muB": {"cell": -2.28, "Ru50": -0.43, "Al58": 0.0, "Al65": 0.0, "F67": 0.0}, "work_function_eV": 5.45, "dipole_e_Å": -0.34, "other_bonds_since_the_reactants": "Al58–Al65 formed, and Ru49–Al65 and Al57–Al65 parted"}, {"state": "the surface after the step", "is": "a minimum", "bonded_neighbours_Å": {"Ru50": "F68 2.32, Al64 2.51, Al42 2.52, Al58 2.53, Al61 2.54, Al48 2.64, Al63 2.74, Ru52 2.77, Ru35 2.93, Ru34 2.97", "Al58": "Ru53 2.47, Ru50 2.53, Ru37 2.54, Ru51 2.54, Ru35 2.55, Ru52 2.59, Al43 2.86, Al60 2.97, Al64 3.00, Al42 3.03"}, "bader_charges_e": {"Ru50": -1.56, "Al58": 1.82}, "moments_muB": {"cell": -0.46, "Ru50": -0.27, "Al58": 0.01}, "work_function_eV": 5.26, "cell's_moment_by_method_muB": {"r²SCAN+rVV10": 0.5, "rev-vdW-DF2": 0.0, "RPBE": 0.0}, "dipole_e_Å": -0.23}, {"state": "the leaving gas", "is": "a molecule of AlF₂", "lengths_Å": {"Al65–F67": 1.64}, "bonded_neighbours_Å": {"Al65": "F67 1.64, F66 1.64", "F67": "Al65 1.64"}, "bader_charges_e": {"Al65": 1.78, "F67": -0.89}, "moments_muB": {"molecule": 1.0, "Al65": 0.87}, "homo_lumo_gap_eV": {"r²SCAN+rVV10": 2.51}}]}, "structures": {"about": "Positions in Å of the reacting groups and the atoms that hold them, with the vacuum along +z. The minima and saddles are r²SCAN+rVV10's. The slab is periodic in its plane, so two bonded atoms may be printed a cell apart.", "the path's start": "Ru49 2.90 4.10 12.31; Ru50 5.96 -0.08 12.26; Ru51 5.92 4.27 12.27; Al57 4.33 6.27 12.44; Al58 7.21 2.18 12.78; Al64 4.44 2.07 12.20; Al65 4.64 3.93 14.22; F66 4.40 3.90 15.84; F67 6.56 1.20 14.08", "the saddle": "Ru49 2.96 4.08 12.33; Ru50 5.95 -0.10 12.26; Ru51 5.93 4.27 12.23; Al57 4.35 6.27 12.45; Al58 7.19 2.15 12.77; Al64 4.43 2.05 12.16; Al65 4.97 3.70 14.27; F66 4.64 3.68 15.87; F67 6.40 1.60 14.25", "the path's end": "Ru49 2.93 4.11 12.25; Ru50 5.92 -0.10 12.25; Ru51 5.93 4.26 12.27; Al57 4.36 6.24 12.48; Al58 7.24 2.07 12.71; Al64 4.47 2.10 12.28; Al65 6.06 3.75 14.55; F66 5.72 4.19 16.09; F67 6.97 2.22 14.63"}, "notes_on_the_results": {"doubts": ["In r²SCAN+rVV10 this slab is slightly lower with weak magnetic moments, which may be an artefact of the functional."]}, "run_times": ["search for an adatom's site with the learned potential PET-MAD and D3(BJ), 2 runs (70 atoms): 453 to 648 s each on 16 vCPUs (AMD EPYC, Intel Xeon).", "r²SCAN+rVV10 relaxation, with the learned potential PET-MAD choosing the steps, 18 runs (67 to 70 atoms): 108 to 5,258 s each on 16 vCPUs (AMD EPYC, AMD EPYC 9755, Intel Xeon).", "r²SCAN+rVV10 single point, with a search for lower electronic states, 22 runs (67 to 70 atoms): 795 to 4,089 s each on 16 vCPUs (AMD EPYC, AMD EPYC 9755, Intel Xeon, Intel Xeon 6975P-C).", "r²SCAN+rVV10 relaxations of a molecule in the DFT code, from several shapes and spins (3 atoms): 200 s on 8 vCPUs (AMD EPYC).", "starts for a second search with the learned potential PET-MAD and D3(BJ), 2 runs (70 atoms): 213 to 283 s each on 8 vCPUs (AMD EPYC).", "searches for saddles and their ends with a learned potential, and not DFT, 7 runs (70 atoms): 5 to 78 s each on one shared H100.", "single points on a second search's paths with the learned potential PET-MAD and D3(BJ), 2 runs (70 atoms): 28 to 48 s each on 4 vCPUs (AMD EPYC, Intel Xeon).", "search for the step's paths with the learned potential PET-MAD and D3(BJ), 2 runs (70 atoms): 271 to 814 s each on 16 vCPUs (AMD EPYC).", "r²SCAN+rVV10 search for saddles and their ends in the DFT code, with the learned potential PET-MAD choosing the steps, 2 runs (70 atoms): 4,376 to 5,220 s each on 16 vCPUs (AMD EPYC, AMD EPYC 9755).", "relaxations with the learned potential PET-MAD and D3(BJ) (67 atoms): 569 s on 8 vCPUs (Intel Xeon).", "r²SCAN+rVV10 relaxation of a molecule in the DFT code, with the learned potential PET-MAD choosing the steps, 2 runs (3 atoms): 40 to 48 s each on 8 vCPUs (AMD EPYC).", "r²SCAN+rVV10 single point of a molecule in the DFT code, with a search for lower electronic states, 2 runs (3 atoms): 33 to 53 s each on 8 vCPUs (AMD EPYC, Intel Xeon).", "rev-vdW-DF2 single point of a molecule in the DFT code, with a search for lower electronic states (3 atoms): 66 s on 8 vCPUs (Intel Xeon).", "RPBE single point of a molecule in the DFT code, with a search for lower electronic states (3 atoms): 46 s on 8 vCPUs (Intel Xeon).", "rev-vdW-DF2 single point, with a search for lower electronic states, 2 runs (70 atoms): 404 to 508 s each on 16 vCPUs (AMD EPYC 9755).", "RPBE single point, with a search for lower electronic states, 2 runs (70 atoms): 876 to 902 s each on 16 vCPUs (AMD EPYC 9755).", "rev-vdW-DF2 single points on 3 structures in the DFT code, with a search for lower electronic states, 2 runs (70 atoms): 1,045 to 1,532 s each on 16 vCPUs (AMD EPYC 9755).", "RPBE single points on 3 structures in the DFT code, with a search for lower electronic states, 2 runs (70 atoms): 752 to 2,465 s each on 16 vCPUs (AMD EPYC 9755, Intel Xeon).", "r²SCAN+rVV10 force constants by finite differences in the DFT code, 7 runs (67 to 70 atoms): 1,665 to 6,041 s each on 16 vCPUs (AMD EPYC, AMD EPYC 9755, Intel Xeon).", "r²SCAN+rVV10 force constants by finite differences in the DFT code (3 atoms): 238 s on 8 vCPUs (Intel Xeon).", "relaxations with a learned potential, and not DFT (70 atoms): 1 s on one shared H100.", "r²SCAN+rVV10 rough relaxation of a proposed saddle across its mode in the DFT code, with the learned potential PET-MAD choosing the steps (70 atoms): 1,091 s on 16 vCPUs (AMD EPYC 9755)."]}